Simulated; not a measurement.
{"material": "amorphous Al₀.₇Si₀.₃O₁N₀.₄₃ on GaN", "family": "amorphous insulators on GaN and silicon carbide", "design": {"channel": "GaN", "host": "Al", "guest": "Si", "share": 0.3, "nitrogen": 0.3}, "what": "one periodic stack of amorphous Al₀.₇Si₀.₃O₁N₀.₄₃ and GaN(0001), with two interfaces", "formula": "Al37Ga120H18N145O59Si16", "method": "Quenched from the melt with the learned potential PET-MAD, and partly relaxed in r²SCAN with the channel's inner planes held. The barriers use this stack's line-up, HSE06 edges for the channel, and dielectric-dependent PBE0 edges for the vibrating glass. The channel is two mirrored halves, whose backs are capped with hydrogen and face each other across a gap.", "check_against_measurements": {"summary": "Barriers for holes were compared with 18 photoemission values from three groups, mostly of simple oxides on GaN. A change of insulator within one group's values was 0.63 eV off, against 1.03 eV for predicting no change, but among the metal oxides alone it was hardly better than predicting no change. Barriers for electrons failed the same check (1.6 eV off, no better than no change), and oxynitrides, the interface's own dipole and the other properties are unchecked.", "properties": {"barrier for holes": {"bar": "missed, with an error in a change of 0.63 eV, where 0.5 was allowed and predicting no change gives 1.03", "least_change_taken_as_resolved": "0.65 eV"}}, "failed": {"barrier for electrons": "an error in a change of 1.63 eV, against a bar of 0.50 and 1.60 for predicting no change"}}, "known_limit": "Against 12 measured cases on GaN and SiC, ten of this method's conduction edges were within about 0.8 eV, as often high as low. MgO's was about 3 eV too low, and that of an oxide of Al and Ti 1.5 eV too high. So a change in the barrier for electrons between insulators was no better than predicting none.", "caveats": ["By our own rule, a cell is partly crystallised if its cations' strongest Bragg peak is over half a perfect crystal's. Glassy ones have 0.15 to 0.4 of it, and some lie between.", "The hybrid's gaps of these glasses can miss those of real films by about 2 eV either way. Silica's is 9.9 eV against a measured 8.9 (Afanas'ev and Stesmans, 2000), and MgO's barriers on GaN are 2.3 eV for holes and 0.1 for electrons, against a measured 1.2 and 2.8 (Supardan and colleagues, 2019)."], "against_photoemission": "This very pair wasn't compared. In the check's Al₂O₃ on GaN, the insulator's conduction edge over the channel's valence edge is 0.13 eV above the median of 3 series of measurements (whose values span 0.8 eV), and the barrier for holes is within 0.1 eV of the median of 2 series of measurements (whose values span 0.8 eV). Nitrogen moves the valence edge, and this design may miss by another amount.", "quench_ps": 13.8, "partly_crystallised": false, "strongest_bragg_peak_of_the_cations": 0.24, "barriers_ev": {"electrons": 3.156, "holes": -0.189}, "r2scan_gap_at_one_k_point_ev": 0.648, "largest_force_left_ev_angstrom": 0.069, "structure_from_learned_potential": {"lattice_angstrom": [[9.567, 5.524, 0.0], [-9.567, 5.524, 0.0], [0.0, 0.0, 45.49]], "sites_fractional": [["Ga", 0.0059, 0.4969, 0.6135], ["Ga", 0.1775, 0.8423, 0.6155], ["Ga", 0.0077, 0.0074, 0.6174], ["Ga", 0.1734, 0.3312, 0.6144], ["Ga", 0.3267, 0.666, 0.6206], ["Ga", 0.3409, 0.1706, 0.6159], ["Ga", 0.5055, 0.502, 0.6117], ["Ga", 0.6727, 0.8343, 0.6146], ["Ga", 0.5107, 0.0085, 0.6157], ["Ga", 0.6699, 0.3352, 0.6173], ["Ga", 0.8523, 0.6681, 0.6178], ["Ga", 0.8394, 0.1686, 0.6159], ["N", 0.1682, 0.6709, 0.6015], ["N", 0.3443, 0.0066, 0.6015], ["N", 0.1739, 0.1672, 0.6015], ["N", 0.3395, 0.5054, 0.6036], ["N", 0.5018, 0.8317, 0.6059], ["N", 0.5069, 0.3382, 0.6013], ["N", 0.6784, 0.6684, 0.6051], ["N", 0.8374, 0.997, 0.6019], ["N", 0.6741, 0.1714, 0.6018], ["N", 0.837, 0.499, 0.6018], ["N", 0.0069, 0.8401, 0.6034], ["N", 0.0072, 0.3292, 0.6005], ["Ga", 0.1667, 0.6675, 0.5593], ["Ga", 0.3344, 0.001, 0.5591], ["Ga", 0.1673, 0.1662, 0.5591], ["Ga", 0.3329, 0.501, 0.5594], ["Ga", 0.499, 0.8327, 0.5603], ["Ga", 0.501, 0.3325, 0.5587], ["Ga", 0.6697, 0.6675, 0.5593], ["Ga", 0.835, 0.0005, 0.5592], ["Ga", 0.6679, 0.1678, 0.5594], ["Ga", 0.8331, 0.4994, 0.5595], ["Ga", 0.001, 0.8346, 0.5601], ["Ga", 0.0002, 0.3322, 0.5585], ["N", 0.0, 0.5, 0.5456], ["N", 0.1667, 0.8333, 0.5456], ["N", 0.0, 0.0, 0.5456], ["N", 0.1667, 0.3333, 0.5456], ["N", 0.3333, 0.6667, 0.5456], ["N", 0.3333, 0.1667, 0.5456], ["N", 0.5, 0.5, 0.5456], ["N", 0.6667, 0.8333, 0.5456], ["N", 0.5, 0.0, 0.5456], ["N", 0.6667, 0.3333, 0.5456], ["N", 0.8333, 0.6667, 0.5456], ["N", 0.8333, 0.1667, 0.5456], ["Ga", 0.0, 0.5, 0.5026], ["Ga", 0.1667, 0.8333, 0.5026], ["Ga", 0.0, 0.0, 0.5026], ["Ga", 0.1667, 0.3333, 0.5026], ["Ga", 0.3333, 0.6667, 0.5026], ["Ga", 0.3333, 0.1667, 0.5026], ["Ga", 0.5, 0.5, 0.5026], ["Ga", 0.6667, 0.8333, 0.5026], ["Ga", 0.5, 0.0, 0.5026], ["Ga", 0.6667, 0.3333, 0.5026], ["Ga", 0.8333, 0.6667, 0.5026], ["Ga", 0.8333, 0.1667, 0.5026], ["N", 0.1667, 0.6667, 0.4885], ["N", 0.3333, 1.0, 0.4885], ["N", 0.1667, 0.1667, 0.4885], ["N", 0.3333, 0.5, 0.4885], ["N", 0.5, 0.8333, 0.4885], ["N", 0.5, 0.3333, 0.4885], ["N", 0.6667, 0.6667, 0.4885], ["N", 0.8333, 1.0, 0.4885], ["N", 0.6667, 0.1667, 0.4885], ["N", 0.8333, 0.5, 0.4885], ["N", 0.0, 0.8333, 0.4885], ["N", 1.0, 0.3333, 0.4885], ["Ga", 0.1667, 0.6667, 0.4455], ["Ga", 0.3333, 1.0, 0.4455], ["Ga", 0.1667, 0.1667, 0.4455], ["Ga", 0.3333, 0.5, 0.4455], ["Ga", 0.5, 0.8333, 0.4455], ["Ga", 0.5, 0.3333, 0.4455], ["Ga", 0.6667, 0.6667, 0.4455], ["Ga", 0.8333, 1.0, 0.4455], ["Ga", 0.6667, 0.1667, 0.4455], ["Ga", 0.8333, 0.5, 0.4455], ["Ga", 0.0, 0.8333, 0.4455], ["Ga", 1.0, 0.3333, 0.4455], ["N", 0.0, 0.5, 0.4314], ["N", 0.1667, 0.8333, 0.4314], ["N", 0.0, 0.0, 0.4314], ["N", 0.1667, 0.3333, 0.4314], ["N", 0.3333, 0.6667, 0.4314], ["N", 0.3333, 0.1667, 0.4314], ["N", 0.5, 0.5, 0.4314], ["N", 0.6667, 0.8333, 0.4314], ["N", 0.5, 0.0, 0.4314], ["N", 0.6667, 0.3333, 0.4314], ["N", 0.8333, 0.6667, 0.4314], ["N", 0.8333, 0.1667, 0.4314], ["Ga", 0.0, 0.5, 0.3884], ["Ga", 0.1667, 0.8333, 0.3884], ["Ga", 0.0, 0.0, 0.3884], ["Ga", 0.1667, 0.3333, 0.3884], ["Ga", 0.3333, 0.6667, 0.3884], ["Ga", 0.3333, 0.1667, 0.3884], ["Ga", 0.5, 0.5, 0.3884], ["Ga", 0.6667, 0.8333, 0.3884], ["Ga", 0.5, 0.0, 0.3884], ["Ga", 0.6667, 0.3333, 0.3884], ["Ga", 0.8333, 0.6667, 0.3884], ["Ga", 0.8333, 0.1667, 0.3884], ["N", 0.1667, 0.6667, 0.3743], ["N", 0.3333, 1.0, 0.3743], ["N", 0.1667, 0.1667, 0.3743], ["N", 0.3333, 0.5, 0.3743], ["N", 0.5, 0.8333, 0.3743], ["N", 0.5, 0.3333, 0.3743], ["N", 0.6667, 0.6667, 0.3743], ["N", 0.8333, 1.0, 0.3743], ["N", 0.6667, 0.1667, 0.3743], ["N", 0.8333, 0.5, 0.3743], ["N", 0.0, 0.8333, 0.3743], ["N", 1.0, 0.3333, 0.3743], ["H", 0.3333, 1.0, 0.3519], ["H", 0.1667, 0.1667, 0.3519], ["H", 0.3333, 0.5, 0.3519], ["H", 0.5, 0.8333, 0.3519], ["H", 0.6667, 0.6667, 0.3519], ["H", 0.6667, 0.1667, 0.3519], ["H", 0.8333, 0.5, 0.3519], ["H", 0.0, 0.8333, 0.3519], ["H", 1.0, 0.3333, 0.3519], ["Ga", 0.0029, 0.501, 0.0001], ["Ga", 0.1624, 0.831, 0.0013], ["Ga", 0.0105, 0.9971, 0.9969], ["Ga", 0.1702, 0.3379, 0.9996], ["Ga", 0.3323, 0.6708, 0.0009], ["Ga", 0.3325, 0.1678, 0.9976], ["Ga", 0.5047, 0.5044, 0.0019], ["Ga", 0.6677, 0.8399, 0.9985], ["Ga", 0.4997, 0.0044, 0.0028], ["Ga", 0.6727, 0.3316, 0.0011], ["Ga", 0.8285, 0.6619, 0.0011], ["Ga", 0.8361, 0.1669, 0.0003], ["N", 0.1677, 0.6684, 0.0153], ["N", 0.3287, 0.0008, 0.0138], ["N", 0.1693, 0.1698, 0.0127], ["N", 0.3366, 0.5045, 0.0141], ["N", 0.5012, 0.8358, 0.0141], ["N", 0.5013, 0.3336, 0.0129], ["N", 0.6669, 0.6735, 0.0144], ["N", 0.8406, 0.9995, 0.0116], ["N", 0.6701, 0.1636, 0.0158], ["N", 0.8351, 0.499, 0.0148], ["N", 0.9964, 0.828, 0.0151], ["N", 0.0022, 0.3324, 0.0142], ["Ga", 0.1665, 0.6667, 0.0577], ["Ga", 0.3319, 0.0002, 0.0572], ["Ga", 0.1668, 0.1666, 0.0562], ["Ga", 0.3334, 0.5004, 0.0572], ["Ga", 0.5006, 0.8332, 0.0573], ["Ga", 0.4998, 0.3326, 0.0567], ["Ga", 0.6673, 0.6683, 0.0573], ["Ga", 0.8349, 0.9997, 0.056], ["Ga", 0.6678, 0.1665, 0.058], ["Ga", 0.834, 0.5001, 0.0573], ["Ga", 0.9994, 0.8329, 0.0573], ["Ga", 0.0004, 0.3333, 0.057], ["N", 0.0, 0.5, 0.0712], ["N", 0.1667, 0.8333, 0.0712], ["N", 0.0, 0.0, 0.0712], ["N", 0.1667, 0.3333, 0.0712], ["N", 0.3333, 0.6667, 0.0712], ["N", 0.3333, 0.1667, 0.0712], ["N", 0.5, 0.5, 0.0712], ["N", 0.6667, 0.8333, 0.0712], ["N", 0.5, 0.0, 0.0712], ["N", 0.6667, 0.3333, 0.0712], ["N", 0.8333, 0.6667, 0.0712], ["N", 0.8333, 0.1667, 0.0712], ["Ga", 0.0, 0.5, 0.1142], ["Ga", 0.1667, 0.8333, 0.1142], ["Ga", 0.0, 0.0, 0.1142], ["Ga", 0.1667, 0.3333, 0.1142], ["Ga", 0.3333, 0.6667, 0.1142], ["Ga", 0.3333, 0.1667, 0.1142], ["Ga", 0.5, 0.5, 0.1142], ["Ga", 0.6667, 0.8333, 0.1142], ["Ga", 0.5, 0.0, 0.1142], ["Ga", 0.6667, 0.3333, 0.1142], ["Ga", 0.8333, 0.6667, 0.1142], ["Ga", 0.8333, 0.1667, 0.1142], ["N", 0.1667, 0.6667, 0.1283], ["N", 0.3333, 1.0, 0.1283], ["N", 0.1667, 0.1667, 0.1283], ["N", 0.3333, 0.5, 0.1283], ["N", 0.5, 0.8333, 0.1283], ["N", 0.5, 0.3333, 0.1283], ["N", 0.6667, 0.6667, 0.1283], ["N", 0.8333, 1.0, 0.1283], ["N", 0.6667, 0.1667, 0.1283], ["N", 0.8333, 0.5, 0.1283], ["N", 0.0, 0.8333, 0.1283], ["N", 1.0, 0.3333, 0.1283], ["Ga", 0.1667, 0.6667, 0.1713], ["Ga", 0.3333, 1.0, 0.1713], ["Ga", 0.1667, 0.1667, 0.1713], ["Ga", 0.3333, 0.5, 0.1713], ["Ga", 0.5, 0.8333, 0.1713], ["Ga", 0.5, 0.3333, 0.1713], ["Ga", 0.6667, 0.6667, 0.1713], ["Ga", 0.8333, 1.0, 0.1713], ["Ga", 0.6667, 0.1667, 0.1713], ["Ga", 0.8333, 0.5, 0.1713], ["Ga", 0.0, 0.8333, 0.1713], ["Ga", 1.0, 0.3333, 0.1713], ["N", 0.0, 0.5, 0.1854], ["N", 0.1667, 0.8333, 0.1854], ["N", 0.0, 0.0, 0.1854], ["N", 0.1667, 0.3333, 0.1854], ["N", 0.3333, 0.6667, 0.1854], ["N", 0.3333, 0.1667, 0.1854], ["N", 0.5, 0.5, 0.1854], ["N", 0.6667, 0.8333, 0.1854], ["N", 0.5, 0.0, 0.1854], ["N", 0.6667, 0.3333, 0.1854], ["N", 0.8333, 0.6667, 0.1854], ["N", 0.8333, 0.1667, 0.1854], ["Ga", 0.0, 0.5, 0.2284], ["Ga", 0.1667, 0.8333, 0.2284], ["Ga", 0.0, 0.0, 0.2284], ["Ga", 0.1667, 0.3333, 0.2284], ["Ga", 0.3333, 0.6667, 0.2284], ["Ga", 0.3333, 0.1667, 0.2284], ["Ga", 0.5, 0.5, 0.2284], ["Ga", 0.6667, 0.8333, 0.2284], ["Ga", 0.5, 0.0, 0.2284], ["Ga", 0.6667, 0.3333, 0.2284], ["Ga", 0.8333, 0.6667, 0.2284], ["Ga", 0.8333, 0.1667, 0.2284], ["N", 0.1667, 0.6667, 0.2424], ["N", 0.3333, 1.0, 0.2424], ["N", 0.1667, 0.1667, 0.2424], ["N", 0.3333, 0.5, 0.2424], ["N", 0.5, 0.8333, 0.2424], ["N", 0.5, 0.3333, 0.2424], ["N", 0.6667, 0.6667, 0.2424], ["N", 0.8333, 1.0, 0.2424], ["N", 0.6667, 0.1667, 0.2424], ["N", 0.8333, 0.5, 0.2424], ["N", 0.0, 0.8333, 0.2424], ["N", 1.0, 0.3333, 0.2424], ["H", 0.3333, 1.0, 0.2649], ["H", 0.1667, 0.1667, 0.2649], ["H", 0.3333, 0.5, 0.2649], ["H", 0.5, 0.8333, 0.2649], ["H", 0.6667, 0.6667, 0.2649], ["H", 0.6667, 0.1667, 0.2649], ["H", 0.8333, 0.5, 0.2649], ["H", 0.0, 0.8333, 0.2649], ["H", 1.0, 0.3333, 0.2649], ["O", 0.1218, 0.7689, 0.9588], ["O", 0.5759, 0.3767, 0.8165], ["N", 0.3645, 0.9064, 0.7577], ["N", 0.7991, 0.2021, 0.8007], ["Al", 0.5789, 0.0584, 0.8836], ["N", 0.6015, 0.855, 0.7775], ["Al", 0.2449, 0.4582, 0.7884], ["N", 0.0287, 0.4954, 0.9596], ["O", 0.9661, 0.7947, 0.9122], ["O", 0.92, 0.6513, 0.6555], ["Al", 0.1032, 0.1796, 0.8689], ["Si", 0.8399, 0.8269, 0.9037], ["N", 0.6112, 0.9464, 0.848], ["N", 0.4486, 0.1303, 0.7009], ["Al", 0.9522, 0.3025, 0.8256], ["Si", 0.8862, 0.7473, 0.7302], ["Al", 0.7804, 0.9952, 0.8652], ["O", 0.3321, 0.626, 0.7671], ["Al", 0.4783, 0.8606, 0.9454], ["N", 0.2479, 0.6254, 0.6575], ["O", 0.5271, 0.5508, 0.9603], ["O", 0.818, 0.365, 0.9103], ["Al", 0.6647, 0.3454, 0.895], ["O", 0.2249, 0.9768, 0.8159], ["N", 0.3212, 0.4807, 0.9088], ["Al", 0.3506, 0.5385, 0.7348], ["N", 0.812, 0.8314, 0.8659], ["Al", 0.2004, 0.0748, 0.9311], ["O", 0.6119, 0.43, 0.9219], ["O", 0.7249, 0.1923, 0.6964], ["O", 0.6441, 0.1549, 0.7515], ["O", 0.3486, 0.9189, 0.8623], ["Al", 0.27, 0.0305, 0.8581], ["O", 0.0281, 0.0442, 0.6569], ["N", 0.2076, 0.5246, 0.7096], ["O", 0.4604, 0.8953, 0.9087], ["O", 0.8505, 0.5569, 0.8153], ["Si", 0.6533, 0.7434, 0.762], ["O", 0.3573, 0.3957, 0.8006], ["N", 0.9921, 0.2244, 0.6983], ["N", 0.0632, 0.9662, 0.9594], ["Al", 0.1616, 0.3286, 0.9226], ["Al", 0.3687, 0.538, 0.9456], ["O", 0.4999, 0.525, 0.8582], ["O", 0.3686, 0.2201, 0.6539], ["Al", 0.8985, 0.3437, 0.9405], ["O", 0.0969, 0.4141, 0.8061], ["O", 0.9826, 0.8416, 0.7037], ["N", 0.6795, 0.688, 0.911], ["O", 0.2486, 0.9944, 0.903], ["Al", 0.8712, 0.2873, 0.881], ["Si", 0.0973, 0.179, 0.6779], ["Al", 0.6436, 0.018, 0.8082], ["O", 0.0064, 0.3183, 0.9119], ["O", 0.3976, 0.197, 0.7599], ["O", 0.6458, 0.8876, 0.957], ["N", 0.6809, 0.2351, 0.8632], ["Al", 0.1185, 0.4461, 0.6721], ["Si", 0.4244, 0.7955, 0.7762], ["O", 0.969, 0.4243, 0.6515], ["O", 0.6111, 0.6879, 0.6727], ["O", 0.7379, 0.9624, 0.7015], ["O", 0.9826, 0.6832, 0.747], ["Si", 0.3466, 0.5035, 0.8727], ["Al", 0.06, 0.7811, 0.6792], ["Al", 0.3524, 0.9545, 0.7985], ["Al", 0.2883, 0.8597, 0.8993], ["Al", 0.4706, 0.1057, 0.7441], ["O", 0.4047, 0.2028, 0.8497], ["N", 0.3125, 0.6256, 0.8596], ["O", 0.4746, 0.3991, 0.699], ["Al", 0.1764, 0.8243, 0.743], ["O", 0.1052, 0.0257, 0.8584], ["N", 0.9376, 0.1762, 0.8572], ["N", 0.5437, 0.6646, 0.7294], ["O", 0.156, 0.1799, 0.908], ["O", 0.4392, 0.82, 0.6935], ["Al", 0.8896, 0.5006, 0.7378], ["N", 0.9689, 0.4556, 0.8565], ["O", 0.9387, 0.5042, 0.7021], ["O", 0.2174, 0.1825, 0.6992], ["N", 0.1647, 0.677, 0.9079], ["O", 0.1667, 0.3243, 0.6558], ["N", 0.8216, 0.6665, 0.9595], ["Al", 0.78, 0.0285, 0.9351], ["Al", 0.2886, 0.2582, 0.7712], ["Al", 0.8542, 0.4712, 0.6694], ["O", 0.0105, 0.7251, 0.8552], ["O", 0.7608, 0.5946, 0.7174], ["O", 0.2566, 0.3417, 0.8568], ["Al", 0.7048, 0.5026, 0.7933], ["O", 0.2046, 0.894, 0.655], ["Si", 0.1031, 0.9805, 0.7929], ["O", 0.8047, 0.1023, 0.6528], ["Si", 0.9853, 0.7959, 0.9478], ["N", 0.3655, 0.8053, 0.8091], ["O", 0.7338, 0.0671, 0.9002], ["Al", 0.1388, 0.5809, 0.8739], ["O", 0.8498, 0.1767, 0.9585], ["O", 0.8151, 0.8214, 0.7482], ["O", 0.5357, 0.1662, 0.9086], ["O", 0.1409, 0.1391, 0.7908], ["O", 0.7589, 0.4144, 0.7661], ["O", 0.4809, 0.007, 0.9619], ["N", 0.2032, 0.7898, 0.7035], ["Si", 0.5996, 0.1884, 0.6773], ["Si", 0.7792, 0.268, 0.7691], ["Al", 0.5716, 0.229, 0.8332], ["N", 0.2279, 0.3663, 0.7514], ["Al", 0.4202, 0.8072, 0.8459], ["O", 0.2222, 0.3714, 0.9598], ["Al", 0.6713, 0.6293, 0.8727], ["O", 0.1317, 0.9334, 0.7614], ["O", 0.9561, 0.8785, 0.8081], ["O", 0.752, 0.5225, 0.8695], ["Al", 0.4177, 0.362, 0.8339], ["Si", 0.8956, 0.5605, 0.8487], ["O", 0.3546, 0.1687, 0.9557], ["N", 0.3299, 0.6834, 0.9575], ["Si", 0.667, 0.5783, 0.9382], ["O", 0.6499, 0.6172, 0.7812], ["Al", 0.9686, 0.8564, 0.8453], ["Al", 0.5177, 0.1757, 0.946], ["Si", 0.3792, 0.239, 0.6892], ["Al", 0.0742, 0.348, 0.731], ["Si", 0.1547, 0.6418, 0.9439], ["Al", 0.5915, 0.8004, 0.6981], ["N", 0.6745, 0.3415, 0.6586], ["O", 0.5214, 0.09, 0.808], ["O", 0.5087, 0.0406, 0.6564], ["O", 0.677, 0.2952, 0.9626], ["O", 0.8828, 0.9735, 0.9185], ["Al", 0.3549, 0.9447, 0.6816], ["Si", 0.8161, 0.1169, 0.6883], ["Al", 0.6034, 0.5732, 0.7018], ["Si", 0.2733, 0.6859, 0.6924], ["O", 0.9299, 0.3571, 0.7486]]}, "structure_after_r2scan": {"lattice_angstrom": [[9.567, 5.524, 0.0], [-9.567, 5.524, 0.0], [0.0, 0.0, 45.49]], "sites_fractional": [["Ga", 0.0026, 0.4954, 0.6145], ["Ga", 0.1735, 0.8407, 0.616], ["Ga", 0.0038, 0.0054, 0.6175], ["Ga", 0.1703, 0.3291, 0.6153], ["Ga", 0.3212, 0.6625, 0.6213], ["Ga", 0.3373, 0.1695, 0.6165], ["Ga", 0.503, 0.5014, 0.6135], ["Ga", 0.6703, 0.835, 0.6157], ["Ga", 0.5067, 0.0065, 0.6164], ["Ga", 0.6655, 0.3326, 0.6176], ["Ga", 0.8482, 0.6662, 0.6179], ["Ga", 0.8358, 0.1667, 0.6166], ["N", 0.1642, 0.6694, 0.6017], ["N", 0.3407, 0.0053, 0.6018], ["N", 0.1708, 0.1657, 0.6017], ["N", 0.3365, 0.5033, 0.604], ["N", 0.4982, 0.83, 0.6061], ["N", 0.5033, 0.3373, 0.6016], ["N", 0.6752, 0.6682, 0.6052], ["N", 0.8347, 0.9965, 0.6019], ["N", 0.6707, 0.1693, 0.602], ["N", 0.8337, 0.497, 0.602], ["N", 0.0034, 0.8383, 0.6034], ["N", 0.0046, 0.3281, 0.601], ["Ga", 0.1662, 0.6673, 0.5596], ["Ga", 0.3341, 0.0009, 0.5595], ["Ga", 0.167, 0.1662, 0.5594], ["Ga", 0.3328, 0.5008, 0.56], ["Ga", 0.4986, 0.8326, 0.5608], ["Ga", 0.5006, 0.3328, 0.5592], ["Ga", 0.6692, 0.6673, 0.5598], ["Ga", 0.8345, 0.0003, 0.5595], ["Ga", 0.6675, 0.1675, 0.5597], ["Ga", 0.8329, 0.4991, 0.5597], ["Ga", 0.0006, 0.8344, 0.5603], ["Ga", 0.0, 0.3321, 0.559], ["N", 0.0, 0.5, 0.5456], ["N", 0.1667, 0.8333, 0.5456], ["N", 0.0, 0.0, 0.5456], ["N", 0.1667, 0.3333, 0.5456], ["N", 0.3333, 0.6667, 0.5456], ["N", 0.3333, 0.1667, 0.5456], ["N", 0.5, 0.5, 0.5456], ["N", 0.6667, 0.8333, 0.5456], ["N", 0.5, 0.0, 0.5456], ["N", 0.6667, 0.3333, 0.5456], ["N", 0.8333, 0.6667, 0.5456], ["N", 0.8333, 0.1667, 0.5456], ["Ga", 0.0, 0.5, 0.5026], ["Ga", 0.1667, 0.8333, 0.5026], ["Ga", 0.0, 0.0, 0.5026], ["Ga", 0.1667, 0.3333, 0.5026], ["Ga", 0.3333, 0.6667, 0.5026], ["Ga", 0.3333, 0.1667, 0.5026], ["Ga", 0.5, 0.5, 0.5026], ["Ga", 0.6667, 0.8333, 0.5026], ["Ga", 0.5, 0.0, 0.5026], ["Ga", 0.6667, 0.3333, 0.5026], ["Ga", 0.8333, 0.6667, 0.5026], ["Ga", 0.8333, 0.1667, 0.5026], ["N", 0.1667, 0.6667, 0.4885], ["N", 0.3333, 1.0, 0.4885], ["N", 0.1667, 0.1667, 0.4885], ["N", 0.3333, 0.5, 0.4885], ["N", 0.5, 0.8333, 0.4885], ["N", 0.5, 0.3333, 0.4885], ["N", 0.6667, 0.6667, 0.4885], ["N", 0.8333, 1.0, 0.4885], ["N", 0.6667, 0.1667, 0.4885], ["N", 0.8333, 0.5, 0.4885], ["N", 0.0, 0.8333, 0.4885], ["N", 1.0, 0.3333, 0.4885], ["Ga", 0.1667, 0.6667, 0.4455], ["Ga", 0.3333, 1.0, 0.4455], ["Ga", 0.1667, 0.1667, 0.4455], ["Ga", 0.3333, 0.5, 0.4455], ["Ga", 0.5, 0.8333, 0.4455], ["Ga", 0.5, 0.3333, 0.4455], ["Ga", 0.6667, 0.6667, 0.4455], ["Ga", 0.8333, 1.0, 0.4455], ["Ga", 0.6667, 0.1667, 0.4455], ["Ga", 0.8333, 0.5, 0.4455], ["Ga", 0.0, 0.8333, 0.4455], ["Ga", 1.0, 0.3333, 0.4455], ["N", 0.0, 0.5, 0.4314], ["N", 0.1667, 0.8333, 0.4314], ["N", 0.0, 0.0, 0.4314], ["N", 0.1667, 0.3333, 0.4314], ["N", 0.3333, 0.6667, 0.4314], ["N", 0.3333, 0.1667, 0.4314], ["N", 0.5, 0.5, 0.4314], ["N", 0.6667, 0.8333, 0.4314], ["N", 0.5, 0.0, 0.4314], ["N", 0.6667, 0.3333, 0.4314], ["N", 0.8333, 0.6667, 0.4314], ["N", 0.8333, 0.1667, 0.4314], ["Ga", 0.0, 0.5, 0.3884], ["Ga", 0.1667, 0.8333, 0.3884], ["Ga", 0.0, 0.0, 0.3884], ["Ga", 0.1667, 0.3333, 0.3884], ["Ga", 0.3333, 0.6667, 0.3884], ["Ga", 0.3333, 0.1667, 0.3884], ["Ga", 0.5, 0.5, 0.3884], ["Ga", 0.6667, 0.8333, 0.3884], ["Ga", 0.5, 0.0, 0.3884], ["Ga", 0.6667, 0.3333, 0.3884], ["Ga", 0.8333, 0.6667, 0.3884], ["Ga", 0.8333, 0.1667, 0.3884], ["N", 0.1667, 0.6667, 0.3743], ["N", 0.3333, 1.0, 0.3743], ["N", 0.1667, 0.1667, 0.3743], ["N", 0.3333, 0.5, 0.3743], ["N", 0.5, 0.8333, 0.3743], ["N", 0.5, 0.3333, 0.3743], ["N", 0.6667, 0.6667, 0.3743], ["N", 0.8333, 1.0, 0.3743], ["N", 0.6667, 0.1667, 0.3743], ["N", 0.8333, 0.5, 0.3743], ["N", 0.0, 0.8333, 0.3743], ["N", 1.0, 0.3333, 0.3743], ["H", 0.3333, 1.0, 0.3519], ["H", 0.1667, 0.1667, 0.3519], ["H", 0.3333, 0.5, 0.3519], ["H", 0.5, 0.8333, 0.3519], ["H", 0.6667, 0.6667, 0.3519], ["H", 0.6667, 0.1667, 0.3519], ["H", 0.8333, 0.5, 0.3519], ["H", 0.0, 0.8333, 0.3519], ["H", 1.0, 0.3333, 0.3519], ["Ga", 0.9993, 0.5, 0.0001], ["Ga", 0.159, 0.831, 0.0009], ["Ga", 0.0067, 0.9957, 0.9971], ["Ga", 0.1669, 0.3373, 0.9996], ["Ga", 0.3289, 0.6705, 0.0007], ["Ga", 0.3287, 0.1673, 0.9977], ["Ga", 0.5014, 0.5044, 0.0021], ["Ga", 0.664, 0.8397, 0.9984], ["Ga", 0.4971, 0.0042, 0.0025], ["Ga", 0.6673, 0.3306, 0.0016], ["Ga", 0.825, 0.6612, 0.0011], ["Ga", 0.8334, 0.1672, 0.0001], ["N", 0.1646, 0.6684, 0.0152], ["N", 0.326, 0.0006, 0.0139], ["N", 0.1659, 0.1691, 0.0128], ["N", 0.3333, 0.5044, 0.0142], ["N", 0.4982, 0.8356, 0.0142], ["N", 0.4971, 0.3337, 0.0134], ["N", 0.6639, 0.6735, 0.0146], ["N", 0.8372, 0.9994, 0.0117], ["N", 0.6676, 0.1629, 0.0159], ["N", 0.8315, 0.4979, 0.015], ["N", 0.9937, 0.8272, 0.0153], ["N", 0.9995, 0.3319, 0.0143], ["Ga", 0.1662, 0.6669, 0.0574], ["Ga", 0.3316, 0.0001, 0.057], ["Ga", 0.1665, 0.1667, 0.0561], ["Ga", 0.3329, 0.5005, 0.0571], ["Ga", 0.5002, 0.8333, 0.0571], ["Ga", 0.4992, 0.3327, 0.0567], ["Ga", 0.667, 0.6685, 0.0572], ["Ga", 0.8344, 0.9997, 0.0558], ["Ga", 0.6675, 0.1663, 0.0579], ["Ga", 0.8337, 0.5001, 0.0572], ["Ga", 0.9992, 0.8327, 0.0573], ["Ga", 0.0, 0.3331, 0.0569], ["N", 0.0, 0.5, 0.0712], ["N", 0.1667, 0.8333, 0.0712], ["N", 0.0, 0.0, 0.0712], ["N", 0.1667, 0.3333, 0.0712], ["N", 0.3333, 0.6667, 0.0712], ["N", 0.3333, 0.1667, 0.0712], ["N", 0.5, 0.5, 0.0712], ["N", 0.6667, 0.8333, 0.0712], ["N", 0.5, 0.0, 0.0712], ["N", 0.6667, 0.3333, 0.0712], ["N", 0.8333, 0.6667, 0.0712], ["N", 0.8333, 0.1667, 0.0712], ["Ga", 0.0, 0.5, 0.1142], ["Ga", 0.1667, 0.8333, 0.1142], ["Ga", 0.0, 0.0, 0.1142], ["Ga", 0.1667, 0.3333, 0.1142], ["Ga", 0.3333, 0.6667, 0.1142], ["Ga", 0.3333, 0.1667, 0.1142], ["Ga", 0.5, 0.5, 0.1142], ["Ga", 0.6667, 0.8333, 0.1142], ["Ga", 0.5, 0.0, 0.1142], ["Ga", 0.6667, 0.3333, 0.1142], ["Ga", 0.8333, 0.6667, 0.1142], ["Ga", 0.8333, 0.1667, 0.1142], ["N", 0.1667, 0.6667, 0.1283], ["N", 0.3333, 1.0, 0.1283], ["N", 0.1667, 0.1667, 0.1283], ["N", 0.3333, 0.5, 0.1283], ["N", 0.5, 0.8333, 0.1283], ["N", 0.5, 0.3333, 0.1283], ["N", 0.6667, 0.6667, 0.1283], ["N", 0.8333, 1.0, 0.1283], ["N", 0.6667, 0.1667, 0.1283], ["N", 0.8333, 0.5, 0.1283], ["N", 0.0, 0.8333, 0.1283], ["N", 1.0, 0.3333, 0.1283], ["Ga", 0.1667, 0.6667, 0.1713], ["Ga", 0.3333, 1.0, 0.1713], ["Ga", 0.1667, 0.1667, 0.1713], ["Ga", 0.3333, 0.5, 0.1713], ["Ga", 0.5, 0.8333, 0.1713], ["Ga", 0.5, 0.3333, 0.1713], ["Ga", 0.6667, 0.6667, 0.1713], ["Ga", 0.8333, 1.0, 0.1713], ["Ga", 0.6667, 0.1667, 0.1713], ["Ga", 0.8333, 0.5, 0.1713], ["Ga", 0.0, 0.8333, 0.1713], ["Ga", 1.0, 0.3333, 0.1713], ["N", 0.0, 0.5, 0.1854], ["N", 0.1667, 0.8333, 0.1854], ["N", 0.0, 0.0, 0.1854], ["N", 0.1667, 0.3333, 0.1854], ["N", 0.3333, 0.6667, 0.1854], ["N", 0.3333, 0.1667, 0.1854], ["N", 0.5, 0.5, 0.1854], ["N", 0.6667, 0.8333, 0.1854], ["N", 0.5, 0.0, 0.1854], ["N", 0.6667, 0.3333, 0.1854], ["N", 0.8333, 0.6667, 0.1854], ["N", 0.8333, 0.1667, 0.1854], ["Ga", 0.0, 0.5, 0.2284], ["Ga", 0.1667, 0.8333, 0.2284], ["Ga", 0.0, 0.0, 0.2284], ["Ga", 0.1667, 0.3333, 0.2284], ["Ga", 0.3333, 0.6667, 0.2284], ["Ga", 0.3333, 0.1667, 0.2284], ["Ga", 0.5, 0.5, 0.2284], ["Ga", 0.6667, 0.8333, 0.2284], ["Ga", 0.5, 0.0, 0.2284], ["Ga", 0.6667, 0.3333, 0.2284], ["Ga", 0.8333, 0.6667, 0.2284], ["Ga", 0.8333, 0.1667, 0.2284], ["N", 0.1667, 0.6667, 0.2424], ["N", 0.3333, 1.0, 0.2424], ["N", 0.1667, 0.1667, 0.2424], ["N", 0.3333, 0.5, 0.2424], ["N", 0.5, 0.8333, 0.2424], ["N", 0.5, 0.3333, 0.2424], ["N", 0.6667, 0.6667, 0.2424], ["N", 0.8333, 1.0, 0.2424], ["N", 0.6667, 0.1667, 0.2424], ["N", 0.8333, 0.5, 0.2424], ["N", 0.0, 0.8333, 0.2424], ["N", 1.0, 0.3333, 0.2424], ["H", 0.3333, 1.0, 0.2649], ["H", 0.1667, 0.1667, 0.2649], ["H", 0.3333, 0.5, 0.2649], ["H", 0.5, 0.8333, 0.2649], ["H", 0.6667, 0.6667, 0.2649], ["H", 0.6667, 0.1667, 0.2649], ["H", 0.8333, 0.5, 0.2649], ["H", 0.0, 0.8333, 0.2649], ["H", 1.0, 0.3333, 0.2649], ["O", 0.1141, 0.7654, 0.9591], ["O", 0.5595, 0.3699, 0.817], ["N", 0.3473, 0.9004, 0.7583], ["N", 0.7834, 0.195, 0.8009], ["Al", 0.5689, 0.0555, 0.8837], ["N", 0.5865, 0.8491, 0.7778], ["Al", 0.2291, 0.4523, 0.7888], ["N", 0.0236, 0.4931, 0.9599], ["O", 0.9555, 0.792, 0.9123], ["O", 0.9104, 0.6465, 0.6556], ["Al", 0.0891, 0.1752, 0.869], ["Si", 0.8288, 0.824, 0.904], ["N", 0.5959, 0.9415, 0.8487], ["N", 0.4356, 0.1239, 0.7011], ["Al", 0.9364, 0.2967, 0.8256], ["Si", 0.8724, 0.7409, 0.7308], ["Al", 0.7667, 0.9899, 0.8648], ["O", 0.3171, 0.6197, 0.7673], ["Al", 0.4709, 0.8592, 0.9449], ["N", 0.2345, 0.616, 0.6575], ["O", 0.5215, 0.5501, 0.9609], ["O", 0.8071, 0.3565, 0.9109], ["Al", 0.6555, 0.3417, 0.8953], ["O", 0.207, 0.9693, 0.8156], ["N", 0.3187, 0.4777, 0.9091], ["Al", 0.334, 0.5316, 0.7353], ["N", 0.7985, 0.8276, 0.8664], ["Al", 0.1915, 0.0722, 0.9311], ["O", 0.6042, 0.4265, 0.9225], ["O", 0.7109, 0.1832, 0.6964], ["O", 0.6267, 0.1492, 0.7515], ["O", 0.3295, 0.9097, 0.862], ["Al", 0.2542, 0.024, 0.8586], ["O", 0.0159, 0.0375, 0.657], ["N", 0.1917, 0.5173, 0.7098], ["O", 0.4498, 0.8927, 0.9084], ["O", 0.834, 0.5516, 0.8157], ["Si", 0.6375, 0.7373, 0.7625], ["O", 0.3393, 0.3874, 0.801], ["N", 0.9773, 0.2159, 0.6984], ["N", 0.0577, 0.963, 0.9598], ["Al", 0.1586, 0.3276, 0.9224], ["Al", 0.364, 0.5374, 0.9455], ["O", 0.4887, 0.521, 0.8582], ["O", 0.3592, 0.2207, 0.6543], ["Al", 0.9004, 0.3431, 0.9393], ["O", 0.0814, 0.4082, 0.8064], ["O", 0.9654, 0.8332, 0.7037], ["N", 0.6693, 0.6849, 0.9116], ["O", 0.237, 0.9894, 0.9034], ["Al", 0.8585, 0.2819, 0.8808], ["Si", 0.0837, 0.1711, 0.6785], ["Al", 0.6287, 0.013, 0.8088], ["O", 0.0054, 0.3207, 0.9109], ["O", 0.3799, 0.1921, 0.7594], ["O", 0.6388, 0.8882, 0.9574], ["N", 0.6688, 0.2317, 0.8633], ["Al", 0.1049, 0.4367, 0.6727], ["Si", 0.4095, 0.7892, 0.7767], ["O", 0.9565, 0.4165, 0.6518], ["O", 0.5949, 0.6766, 0.6731], ["O", 0.7225, 0.9527, 0.7015], ["O", 0.9678, 0.6755, 0.7473], ["Si", 0.3367, 0.5003, 0.8729], ["Al", 0.0478, 0.7772, 0.6797], ["Al", 0.3359, 0.9458, 0.7993], ["Al", 0.2769, 0.8553, 0.8991], ["Al", 0.4529, 0.0986, 0.7451], ["O", 0.3884, 0.1962, 0.8502], ["N", 0.299, 0.6197, 0.8601], ["O", 0.4598, 0.3907, 0.7003], ["Al", 0.1609, 0.8178, 0.7436], ["O", 0.0904, 0.0203, 0.8588], ["N", 0.9235, 0.1706, 0.8571], ["N", 0.528, 0.6575, 0.7296], ["O", 0.1457, 0.1753, 0.9082], ["O", 0.4236, 0.8124, 0.6932], ["Al", 0.8686, 0.4929, 0.7378], ["N", 0.9557, 0.4512, 0.8567], ["O", 0.9231, 0.4965, 0.7025], ["O", 0.2032, 0.1722, 0.6994], ["N", 0.1527, 0.6729, 0.9081], ["O", 0.155, 0.317, 0.6565], ["N", 0.815, 0.6641, 0.9598], ["Al", 0.7721, 0.028, 0.935], ["Al", 0.2708, 0.2514, 0.7716], ["Al", 0.8434, 0.4661, 0.6697], ["O", 0.9954, 0.7203, 0.8554], ["O", 0.7462, 0.5858, 0.7185], ["O", 0.244, 0.3373, 0.8576], ["Al", 0.6881, 0.4955, 0.7939], ["O", 0.1949, 0.8889, 0.6555], ["Si", 0.0856, 0.9727, 0.7928], ["O", 0.788, 0.09, 0.6527], ["Si", 0.9777, 0.7935, 0.9477], ["N", 0.3503, 0.7976, 0.8094], ["O", 0.7245, 0.0653, 0.9004], ["Al", 0.1255, 0.575, 0.874], ["O", 0.8454, 0.1768, 0.9584], ["O", 0.7992, 0.8136, 0.7484], ["O", 0.5259, 0.1626, 0.9089], ["O", 0.1228, 0.131, 0.7907], ["O", 0.7418, 0.4074, 0.7666], ["O", 0.4723, 0.004, 0.962], ["N", 0.189, 0.7831, 0.7039], ["Si", 0.587, 0.1831, 0.6777], ["Si", 0.7621, 0.2603, 0.7694], ["Al", 0.5555, 0.223, 0.8339], ["N", 0.2106, 0.3593, 0.7517], ["Al", 0.4058, 0.8007, 0.8461], ["O", 0.2167, 0.3707, 0.9599], ["Al", 0.6593, 0.6248, 0.8733], ["O", 0.109, 0.9244, 0.7608], ["O", 0.9391, 0.872, 0.8084], ["O", 0.7393, 0.5172, 0.8703], ["Al", 0.4022, 0.3559, 0.8343], ["Si", 0.8819, 0.5552, 0.8489], ["O", 0.345, 0.1663, 0.9561], ["N", 0.324, 0.6822, 0.9575], ["Si", 0.66, 0.5754, 0.9384], ["O", 0.6333, 0.6098, 0.7815], ["Al", 0.9543, 0.8514, 0.8455], ["Al", 0.5068, 0.1725, 0.946], ["Si", 0.366, 0.2317, 0.6898], ["Al", 0.0565, 0.3412, 0.7316], ["Si", 0.1478, 0.6396, 0.9439], ["Al", 0.5752, 0.7911, 0.6983], ["N", 0.664, 0.3366, 0.6588], ["O", 0.504, 0.0829, 0.8088], ["O", 0.4967, 0.0362, 0.6567], ["O", 0.6612, 0.2903, 0.9635], ["O", 0.8735, 0.9693, 0.9196], ["Al", 0.3439, 0.9376, 0.6825], ["Si", 0.8013, 0.1072, 0.6884], ["Al", 0.5884, 0.5644, 0.703], ["Si", 0.2567, 0.6777, 0.6925], ["O", 0.9111, 0.349, 0.7485]]}, "definitions": "The barrier for holes is the channel's valence edge less the insulator's, and that for electrons is the insulator's conduction edge less the channel's. By our own rule, the glass's valence edge passes over one filled level for every 20 anions, which in oxides usually puts it 0.2 to 0.7 eV under the highest, and with nitrogen can put it further. Its conduction edge passes over up to as many empty levels that are spread over fewer than ten atoms.", "run_times": ["r²SCAN and HSE06 on the channel's crystal (4 atoms): 11 s on 16 vCPUs (Intel Xeon).", "melt, quench and vibrations of the glass with PET-MAD, 6 runs (129 atoms): 1,195 to 3,846 s each on 4 vCPUs (AMD EPYC, Intel Xeon).", "r²SCAN relaxation of the glass in the DFT code, 6 runs (129 atoms): 140 to 285 s each on 16 vCPUs (AMD EPYC, Intel Xeon).", "levels of the glass in the DFT code, once with HSE06 and twice with dielectric-dependent PBE0, 6 runs (129 atoms): 256 to 453 s each on 16 vCPUs (AMD EPYC, Intel Xeon).", "melt and quench of the insulator on the channel with PET-MAD, 10 runs (305 atoms): 853 to 3,348 s each on 16 vCPUs (AMD EPYC, Intel Xeon).", "r²SCAN relaxation of the stack in the DFT code, 10 runs (395 atoms): 332 to 582 s each on 16 vCPUs (AMD EPYC, Intel Xeon)."]}